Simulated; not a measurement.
{"formula": "Sr2PtO3", "space_group": "Immm", "property": "Seebeck coefficient against doping and temperature", "of": {"carriers": "electrons"}, "method": {"name": "Boltzmann equation at a constant relaxation time, on HSE06's bands with spin–orbit coupling, as our own script fitted them to its levels and r²SCAN's", "program": "The DFT code and BoltzTraP2 26.3.1", "known_error": "In our tests on 16 doped crystals with gaps under 1 eV in r²SCAN, it missed 66 measured coefficients by 20 μV/K in the median, and nine in ten by under 70."}, "notes": ["BoltzTraP2 interpolated the bands from 546 k-points that symmetry leaves distinct, and misses further points near the edges by about 1 meV.", "Each mass is that of one parabolic band with as many electrons and the same conductivity or Seebeck coefficient.", "While one sign of carrier conducts, the coefficient depends on how the relaxation time changes with energy, and not on its length. The second set of values has scattering in proportion to the density of states, which in doped crystals missed measurements by more, nearly always falling short, and sometimes had the wrong sign.", "The highest power factor is sought among the dopings of 10¹⁷ to 10²¹ per cm³ that give the coefficient the carriers' own sign, and leave the Fermi level within 0.5 eV of the gap.", "Doping only moves the Fermi level in the static crystal's bands, which is crude at 10²¹ per cm³. Phonon drag and polarons are left out, and whether the crystal can be so doped or so heated isn't calculated."], "caution": "Some of these results are doubtful; see the notes after them.", "structure": {"cell": {"a": 3.579, "b": 4.001, "c": 12.78}, "sites": [["Sr", "4i", 0, 0, 0.3532], ["Pt", "2a", 0, 0, 0], ["O", "2d", 0.5, 0, 0.5], ["O", "4i", 0, 0, 0.1611]], "relaxed_in": "r²SCAN", "starting_structure": "a calculated one, made by putting other elements into a structure from the Materials Project or the Crystallography Open Database and relaxing it with the learned potential PET-OMat"}, "values": {"net_doping_per_cm3": [1e+18, 1e+19, 1e+20, 1e+21], "seebeck_coefficient_microvolt_per_K": {"300 K": [-622, -423, -225, -49], "600 K": [-679, -480, -282, -90], "900 K": [-712, -514, -316, -120]}, "seebeck_coefficient_with_scattering_by_density_of_states_microvolt_per_K": {"300 K": [-614, -416, -222, -51], "600 K": [-678, -480, -282, -88], "900 K": [-711, -513, -314, -117]}, "seebeck_coefficient_by_axis_microvolt_per_K": {"a": {"300 K": [-627, -429, -232, -62], "600 K": [-702, -504, -306, -132], "900 K": [-766, -568, -372, -194]}, "b": {"300 K": [-622, -423, -225, -48], "600 K": [-678, -480, -282, -89], "900 K": [-711, -513, -314, -118]}, "c": {"300 K": [-531, -332, -135, -11], "600 K": [-604, -406, -211, -124], "900 K": [-686, -488, -297, -183]}}, "conductivity_over_relaxation_time_1e18_per_ohm_m_s": {"300 K": [0.065, 0.65, 6.4, 62], "600 K": [0.063, 0.63, 6.3, 61], "900 K": [0.062, 0.62, 6.2, 60]}, "conductivity_over_relaxation_time_by_axis_1e18_per_ohm_m_s": {"a": {"300 K": [0.0034, 0.034, 0.34, 3.9], "600 K": [0.0037, 0.037, 0.37, 4.4], "900 K": [0.0043, 0.043, 0.44, 5.4]}, "b": {"300 K": [0.19, 1.9, 19, 180], "600 K": [0.19, 1.9, 19, 180], "900 K": [0.18, 1.8, 18, 180]}, "c": {"300 K": [0.00018, 0.0017, 0.013, 0.029], "600 K": [8.7e-05, 0.00086, 0.0076, 0.038], "900 K": [6.6e-05, 0.00066, 0.0062, 0.053]}}, "fermi_level_above_the_conduction_band_bottom_eV": {"300 K": [-0.13, -0.07, 0.0, 0.15], "600 K": [-0.3, -0.18, -0.06, 0.14], "900 K": [-0.49, -0.31, -0.12, 0.13]}, "conductivity_mass_in_electron_masses": {"300 K": [0.44, 0.44, 0.44, 0.45], "600 K": [0.44, 0.44, 0.45, 0.46], "900 K": [0.45, 0.45, 0.45, 0.47]}, "seebeck_mass_in_electron_masses": {"300 K": [2.7, 2.7, 2.6, 1.6], "600 K": [2.1, 2.1, 2.0, 1.6], "900 K": [1.8, 1.8, 1.8, 1.5]}, "highest_power_factor_over_relaxation_time_1e10_W_per_m_K2_s": {"300 K": 36, "600 K": 67, "900 K": 97}, "doping_at_that_power_factor_per_cm3": {"300 K": 2e+20, "600 K": 4e+20, "900 K": 5e+20}, "seebeck_coefficient_at_that_power_factor_microvolt_per_K": {"300 K": -170, "600 K": -170, "900 K": -171}, "gap_of_these_bands_eV": 1.98}, "ground_state": {"method": "r²SCAN", "program": "dft", "energy_above_hull_meV_per_atom": 22, "magnetic_order": "none"}, "notes_on_the_results": {"notes": ["The bands are r²SCAN's, corrected by a fit to HSE06's own levels at 69 k-points. Near the edges the fit misses a point that is left out of it by about 2 meV, on average.", "The bands have a gap of 1.98 eV, against a gap of 0.65 eV in r²SCAN with spin–orbit coupling.", "Within 0.3 eV of their bottom, the conduction bands have minima at the zone-boundary point k = (0, 0, 1) (one valley) and at the zone-boundary point k = (0.5, 0.5, 0) (2 valleys, 0.29 eV higher). Here k is in the reciprocal axes of the conventional cell. Valleys with a barrier of under 15 meV between them count as one.", "The values without an axis are for grains of all orientations side by side. It can conduct under 5% as well along a and along c as it does at best, so the coefficient there is of little use.", "The remaining notes are on the crystal's structure and ground state.", "The crystal's relaxation began in space group Imm2 with 6 atoms in the primitive cell, and ended within 0.03 Å of the higher symmetry of space group Immm.", "In our tests on compounds of Rh, Ir, Pd, Pt or Au with oxygen or a halogen, so narrow a gap in r²SCAN was typically 45 to 65% narrower than HSE06's, which may itself be too wide."]}, "run_times": {"this_property": ["r²SCAN+SOC single point with band energies, 6 runs (6 atoms, 240 k-points): from 10 s (bands at 21 k-points) to 14 s (bands at 129 k-points) on 16 vCPUs, summing to 73 s.", "r²SCAN+SOC single point with band energies (6 atoms, 240 k-points, bands at 5 k-points): 19 s on 4 vCPUs (Intel Xeon).", "Gaussian-process model of a hybrid's correction to the bands, 3 runs: 2 s each on 4 vCPUs (AMD EPYC), summing to 6 s.", "HSE06+SOC single point with band energies, 2 runs (6 atoms, 72 k-points, light settings): 47 s (bands at 28 k-points) and 48 s (bands at 20 k-points) on 16 vCPUs (AMD EPYC).", "BoltzTraP2, band interpolation and Boltzmann transport (6 atoms, 4 bands, 546 irreducible k-points): 9 s on 4 vCPUs (AMD EPYC).", "BoltzTraP2, band interpolation and search for valleys (6 atoms, 4 bands, 546 irreducible k-points): 8 s on 4 vCPUs (AMD EPYC).", "Together these used 48 vCPU-minutes."]}}